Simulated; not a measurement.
{"property": "energy of a planar fault", "host": "InSb", "host_structure": "zinc-blende", "fault": "antiphase boundary on (1 1 0)", "condition": "+3% of normal strain", "series": ["The antiphase boundary on (1 1 0) in zinc-blende InSb, by normal strain"], "definition": "The energy is the excess over the perfect crystal, for each unit of the fault's area. The two elements change places across the boundary, so that as built like atoms bond, as many of each. As it relaxed, its two sides moved 0.4 Å sideways from the ideal structure's. The strain lies along the normal, with the plane's lattice held, and the crystal free to shear. Every functional's energy is at r²SCAN's constant normal stress, and counts the work done against that, which is most of the strain's effect, so their agreement on it says little.", "method": "r²SCAN, with plane waves and PAW, in a periodic cell of 52 atoms with no vacuum, and two boundaries in its 62 Å. Its structure was searched for in the unstrained neutral crystal. The learned potential PET-MAD relaxed 4 shaken starts, and 4 in cells doubled in the plane. r²SCAN relaxed the ideal structure, the potential's lowest and a shake of the best, with the atoms and the cell's third vector free. No atom was added or removed. The best was then shaken and relaxed again with the normal strain, so a quite different form that this favours would be missed. The plane waves faded out smoothly about a cutoff of 360 eV, with Gaussian smearing of 0.01 eV, and energies are taken to zero width. It was relaxed on 6×4×1 k-points, and its energy is on 10×7×1. The DFT code's search for lower electronic states ran on each final structure, and included magnetic ones. HSE06, PBEsol and LDA repeated it as single points on r²SCAN's structures, at 300, 300 and 300 eV. The structures were scaled by 0.995 for PBEsol and 0.984 for LDA, which brings the pure host to that functional's own volume. HSE06 took the coarser mesh, and its energies add r²SCAN's change from that to the finer one. TASK gave band edges alone. There is no spin–orbit coupling, and no vibration or temperature. Neighbours are listed out to 3.46 Å, or to 1.22 times the nearest one's distance if that is more.", "known_errors": "Boundaries of this sort haven't been checked against measurements. Cells half as long again moved 14 faults' energies by 1.2 mJ/m² (0.5%) on average, and at most by 9 (2.5%). A search with about three times the starts changed none of 19 boundaries drawn at random. The effect of strain or of carriers hasn't been checked against measurements.", "doubts": ["Some of these results are doubtful; see the notes after them."], "fault_energy_mJ_per_m2": {"r2SCAN": 215, "HSE06": 218, "PBEsol": 181, "LDA": 187}, "agreement": "The methods agree on the sign. They span 37, or 18% of their mean size.", "band_edges": {"about": "These are one-electron levels of the repeated cell, with no exciton. Each shift is from the perfect crystal's edge, aligned by the atoms' potentials midway between faults, and a narrowing over the gap means that the bands overlap. r²SCAN looked for the edges at the crystal's valleys and along lines of the plane's zone, and the other functionals took its best k-points, which are in the cell's first two reciprocal vectors. A share is a level's within 4 Å of a fault's middle, where 31% of the atoms lie. A level that the fault binds weakly or repels depends on the faults' spacing. A shift away from the gap comes from the repetition, and a lone fault has none. Against 12 measured falls of an exciton's energy at stacking faults, HSE06's narrowing had a median error of 23% (0.03 eV). It was within 15% for six of seven faults in 4H-SiC and 78% too large for the (4,1) fault, and 31 to 52% too small in GaN, ZnO and GaAs. Other boundaries' levels weren't checked. Cells half as long again moved five narrowings by 0.02 eV (14%) on average, and more than doubled 3C-SiC's, which is polar.", "HSE06": {"perfect_gap_eV": 0.054, "narrowing_eV": 0.053, "last_filled_level": {"shift_eV": 0.112, "share_near_a_fault": 0.52, "k_in_the_plane": [0.025, 0.0]}, "first_empty_level": {"shift_eV": 0.059, "share_near_a_fault": 0.51, "k_in_the_plane": [0.0, 0.0]}}, "TASK": {"perfect_gap_eV": 0.158, "narrowing_eV": 0.156, "last_filled_level": {"shift_eV": 0.146, "share_near_a_fault": 0.54, "k_in_the_plane": [0.025, 0.0]}, "first_empty_level": {"shift_eV": -0.01, "share_near_a_fault": 0.54, "k_in_the_plane": [0.0, 0.0]}}, "agreement_on_the_narrowing": "The methods agree on the sign. They span 0.103, or 99% of their mean size."}, "at_the_fault_r2SCAN": {"energy_for_each_cell_of_the_plane_meV": 406.9, "area_of_that_cell_ang2": 30.39, "on_the_coarser_mesh_mJ_per_m2": 212, "expansion_along_the_normal_ang": 0.036, "nearest_inequivalent_atoms": [{"element": "Sb", "height_ang": -3.61, "neighbours_ang": "2 In at 2.851, 1 In at 2.873, 1 In at 2.883", "bader_charge_e": -0.54}, {"element": "In", "height_ang": -3.59, "neighbours_ang": "2 Sb at 2.851, 1 Sb at 2.888, 1 Sb at 2.923", "bader_charge_e": 0.53}, {"element": "Sb", "height_ang": -1.24, "neighbours_ang": "1 Sb at 2.867, 2 In at 2.879, 1 In at 2.923", "bader_charge_e": -0.37}, {"element": "In", "height_ang": -1.12, "neighbours_ang": "1 In at 2.822, 3 Sb at 2.880", "bader_charge_e": 0.39}]}, "perfect_crystal_r2SCAN": {"space_group": "F-43m (216)", "unstrained_cell_to_which_the_indices_refer": {"a_ang": 6.555, "b_ang": 6.555, "c_ang": 6.555, "alpha": 90.0, "beta": 90.0, "gamma": 90.0}, "bulk_modulus_at_fixed_shape_and_sites_GPa": 43, "unstrained_gap_eV": 0.03, "stress_xx_yy_zz_GPa_tension_positive": [0.5, 0.9, 2.2], "atoms": [{"element": "In", "neighbours_ang": "2 Sb at 2.856, 2 Sb at 2.879", "bader_charge_e": 0.54}, {"element": "Sb", "neighbours_ang": "2 In at 2.856, 2 In at 2.879", "bader_charge_e": -0.54}]}, "structure_r2SCAN": {"space_group": "Pmma (51)", "cell_ang": [[4.635, 0.0, 0.0], [0.0, 6.555, 0.0], [0.0, 0.0, 62.138]], "atoms_ang": ["In 2.317 3.453 1.164", "Sb -0.001 5.119 1.159", "In -0.001 0.176 3.542", "Sb 2.317 1.843 3.554", "In 2.317 3.452 5.946", "Sb -0.001 5.119 5.926", "In -0.001 0.174 8.305", "Sb 2.317 1.841 8.340", "In 2.317 3.483 10.715", "Sb -0.001 5.144 10.701", "In -0.001 0.043 13.190", "Sb 2.317 1.746 13.066", "Sb 2.317 3.175 15.552", "In -0.001 4.878 15.428", "Sb -0.001 -0.223 17.917", "In 2.317 1.438 17.903", "Sb 2.317 3.080 20.278", "In -0.001 4.747 20.313", "Sb -0.001 -0.198 22.692", "In 2.317 1.469 22.673", "Sb 2.317 3.078 25.064", "In -0.001 4.745 25.076", "Sb -0.001 -0.199 27.459", "In 2.317 1.468 27.454", "Sb 2.317 3.078 29.844", "In -0.001 4.745 29.844", "Sb -0.001 -0.199 32.228", "In 2.317 1.468 32.233", "Sb 2.317 3.078 34.623", "In -0.001 4.745 34.611", "Sb -0.001 -0.198 36.995", "In 2.317 1.469 37.015", "Sb 2.317 3.080 39.409", "In -0.001 4.747 39.375", "Sb -0.001 -0.223 41.770", "In 2.317 1.438 41.784", "Sb 2.317 3.175 44.136", "In -0.001 4.878 44.260", "In -0.001 0.043 46.497", "Sb 2.317 1.746 46.621", "In 2.317 3.483 48.972", "Sb -0.001 5.144 48.986", "In -0.001 0.174 51.382", "Sb 2.317 1.841 51.348", "In 2.317 3.452 53.742", "Sb -0.001 5.119 53.761", "In -0.001 0.176 56.145", "Sb 2.317 1.843 56.134", "In 2.317 3.453 58.523", "Sb -0.001 5.119 58.528", "In -0.001 0.176 60.913", "Sb 2.317 1.843 60.913"]}, "notes_on_the_results": {"doubts": ["In HSE06 the DFT code warned of gap_may_close. That is a numerical caution on a cell with little or no gap, and not a finding."]}, "run_times": ["r²SCAN relaxation of the perfect crystal, in the DFT code (2 atoms): 9 s on 8 vCPUs (AMD EPYC).", "a search of a boundary's structures on the learned potential PET-MAD (52 atoms): 71 s on 16 vCPUs (AMD EPYC).", "r²SCAN relaxation of a fault, with single points of it and of the perfect crystal, in the DFT code (52 atoms): 1,227 s on 16 vCPUs (Intel Xeon).", "r²SCAN relaxation of a fault under its strain or carriers, with single points of it and of the perfect crystal, in the DFT code (52 atoms): 439 s on 16 vCPUs (AMD EPYC).", "HSE06 single points on r²SCAN's structures, in the DFT code (52 atoms): 2,245 s on 16 vCPUs (Intel Xeon).", "PBEsol search for the perfect crystal's volume, in the DFT code (2 atoms): 16 s on 8 vCPUs (Intel Xeon).", "PBEsol single points on r²SCAN's structures, in the DFT code (52 atoms): 152 s on 16 vCPUs (AMD EPYC).", "LDA search for the perfect crystal's volume, in the DFT code (2 atoms): 14 s on 8 vCPUs (Intel Xeon).", "LDA single points on r²SCAN's structures, in the DFT code (52 atoms): 220 s on 16 vCPUs (Intel Xeon).", "TASK single points on r²SCAN's structures, in the DFT code (52 atoms): 585 s on 16 vCPUs (Intel Xeon)."]}